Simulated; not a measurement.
{"formula": "(NH4)2NaFeF6", "space_group": "Fm-3m", "property": "phonon spectrum", "method": {"name": "harmonic phonons by finite displacements in r²SCAN+U", "program": "Our DFT code for the forces and phonopy 4.13 for the interpolation, with our own scripts for the force constants and sums", "known_error": "In our tests of r²SCAN, 11 of 136 crystals with a measured structure had an imaginary mode, and in 7 crystals whose lowest mode was at 20i to 73i cm⁻¹, VASP's lay within 9 cm⁻¹ of it."}, "notes": ["The force constants are from frozen waves at 4 distinct wavevectors, on a superlattice that is at least 12 Å across.", "Its magnetic state has less symmetry than its space group, as has any distortion that comes with it, which can split modes, and where it makes two kinds of one named point, the softer is listed.", "The LO–TO splitting is from Born charges and ε∞ found by perturbation theory in our DFT code with PBEsol+U, on the crystal as relaxed in PBEsol+U, with a U of 3.5 eV on Fe, so the longitudinal modes and the highest frequency are less sure than the rest.", "The optical frequencies at Γ are without the shift of the longitudinal modes.", "The zone's boundary is listed only where a wave doubles the cell.", "The dispersion's lines are in the reciprocal axes of the conventional cell, and run from Γ up to the wave that doubles the primitive cell. A point with * is interpolated, which is least sure for the lowest branches, and can make a real mode imaginary. At ζ = 0 the longitudinal modes have their shift for that direction. The moments make some equivalent directions unlike. Each line is only one of those, and its indices don't say which.", "A negative frequency is an imaginary one.", "The remaining notes are on the crystal's structure and ground state.", "In our tests on five chlorides and bromides, the gap in r²SCAN with a U was up to 1.5 eV too narrow. We have tested no fluoride, whose gap may be several eV too narrow.", "r²SCAN+U can choose the wrong magnetic order, or give one to a crystal that really has none."], "caution": "Some of these results are doubtful; see the notes after them.", "values": {"has_imaginary_modes": true, "most_imaginary_frequency_cm-1": -331, "most_imaginary_at": "Γ", "highest_frequency_cm-1": 3525, "optical_frequencies_at_gamma_cm-1": [-331, -331, -331, -312, -312, -311, 92, 92, 92, 168, 168, 168, 176, 176, 176, 187, 187, 187, 192, 192, 192, 249, 249, 249, 260, 260, 260, 379, 379, 475, 475, 475, 526, 1412, 1412, 1413, 1432, 1432, 1432, 1654, 1654, 1715, 1715, 3407, 3414, 3486, 3486, 3487, 3495, 3495, 3495], "highest_longitudinal_frequency_at_gamma_cm-1": 3525, "frequencies_at_zone_boundary_cm-1": {"L": [-329, -312, -299, -298, -285, -283, 62, 62, 78, 78, 106, 117, 154, 154, 158, 159, 159, 173, 180, 180, 180, 198, 205, 205, 245, 245, 264, 264, 291, 299, 393, 393, 469, 469, 524, 539, 1410, 1410, 1410, 1420, 1420, 1451, 1677, 1677, 1678, 1678, 3411, 3411, 3486, 3486, 3488, 3494, 3494, 3522], "X": [-319, -315, -314, -291, -291, -226, 56, 61, 61, 100, 100, 124, 152, 153, 153, 155, 158, 158, 166, 166, 173, 195, 195, 223, 242, 242, 267, 290, 290, 304, 382, 432, 487, 487, 492, 521, 1399, 1400, 1400, 1422, 1422, 1465, 1652, 1675, 1683, 1695, 3410, 3412, 3486, 3486, 3487, 3493, 3494, 3524]}, "dispersion_cm-1": {"(ζ, 0, 0)": {"ζ = 0": [-331, -331, -331, -312, -312, -311, 0, 0, 0, 92, 92, 92, 168, 168, 176, 176, 176, 187, 187, 187, 188, 192, 192, 235, 249, 249, 249, 260, 260, 296, 379, 379, 475, 475, 526, 536, 1412, 1412, 1413, 1432, 1432, 1449, 1654, 1654, 1715, 1715, 3407, 3414, 3486, 3486, 3487, 3495, 3495, 3524], "ζ = 1/2*": [-323, -318, -318, -308, -308, -274, 44, 45, 74, 96, 97, 97, 155, 156, 165, 166, 167, 175, 179, 179, 191, 197, 197, 215, 243, 243, 258, 278, 278, 300, 381, 401, 480, 480, 519, 525, 1406, 1409, 1409, 1424, 1425, 1457, 1653, 1664, 1699, 1705, 3409, 3413, 3486, 3486, 3486, 3494, 3494, 3524], "ζ = 1": [-319, -315, -314, -291, -291, -226, 56, 61, 61, 100, 100, 124, 152, 153, 153, 155, 158, 158, 166, 166, 173, 195, 195, 223, 242, 242, 267, 290, 290, 304, 382, 432, 487, 487, 492, 521, 1399, 1400, 1400, 1422, 1422, 1465, 1652, 1675, 1683, 1695, 3410, 3412, 3486, 3486, 3487, 3493, 3494, 3524]}, "(ζ, ζ, 0)": {"ζ = 0": [-331, -331, -331, -312, -312, -311, 0, 0, 0, 92, 92, 92, 168, 168, 176, 176, 176, 187, 187, 187, 188, 192, 192, 235, 249, 249, 249, 260, 260, 296, 379, 379, 475, 475, 526, 536, 1412, 1412, 1413, 1432, 1432, 1449, 1654, 1654, 1715, 1715, 3407, 3414, 3486, 3486, 3487, 3495, 3495, 3524], "ζ = 1/2*": [-325, -312, -305, -305, -285, -277, 64, 65, 79, 93, 97, 105, 152, 155, 157, 161, 164, 166, 177, 179, 183, 189, 201, 221, 245, 247, 262, 264, 291, 300, 393, 393, 469, 485, 523, 527, 1404, 1406, 1415, 1416, 1424, 1455, 1666, 1668, 1687, 1690, 3410, 3412, 3485, 3487, 3489, 3493, 3494, 3523], "ζ = 1": [-319, -316, -316, -292, -292, -226, 56, 61, 61, 100, 100, 124, 152, 153, 153, 155, 158, 158, 166, 166, 173, 195, 195, 223, 242, 242, 267, 290, 290, 304, 382, 432, 487, 487, 492, 521, 1399, 1400, 1400, 1422, 1422, 1465, 1651, 1675, 1683, 1695, 3412, 3414, 3487, 3487, 3487, 3494, 3494, 3525]}, "(ζ, ζ, ζ)": {"ζ = 0": [-331, -331, -331, -312, -312, -311, 0, 0, 0, 92, 92, 92, 168, 168, 176, 176, 176, 187, 187, 187, 188, 192, 192, 235, 249, 249, 249, 260, 260, 296, 379, 379, 475, 475, 526, 536, 1412, 1412, 1413, 1432, 1432, 1449, 1654, 1654, 1715, 1715, 3407, 3414, 3486, 3486, 3487, 3495, 3495, 3524], "ζ = 1/4*": [-330, -316, -316, -312, -298, -298, 41, 41, 83, 86, 86, 99, 161, 161, 164, 168, 168, 178, 184, 185, 185, 198, 199, 218, 246, 246, 263, 263, 274, 299, 386, 386, 472, 472, 525, 538, 1411, 1411, 1411, 1426, 1427, 1450, 1659, 1659, 1703, 1703, 3408, 3413, 3486, 3486, 3487, 3494, 3494, 3523], "ζ = 1/2": [-329, -312, -299, -298, -285, -283, 62, 62, 78, 78, 106, 117, 154, 154, 158, 159, 159, 173, 180, 180, 180, 198, 205, 205, 245, 245, 264, 264, 291, 299, 393, 393, 469, 469, 524, 539, 1410, 1410, 1410, 1420, 1420, 1451, 1677, 1677, 1678, 1678, 3411, 3411, 3486, 3486, 3488, 3494, 3494, 3522]}}, "density_of_states": {"bin_width_cm-1": 200, "percent_of_modes": [31, 16, 8, 0, 0, 0, 0, 11, 7, 0, 0, 0, 0, 0, 0, 0, 0, 15], "percent_imaginary": 11.1}, "mean_frequency_cm-1": null, "zero_point_energy_meV_per_atom": null, "vibrational_entropy_J_per_K_mol_atoms": null, "isochoric_heat_capacity_J_per_K_mol_atoms": null}, "structure": {"cell": {"a": 8.525}, "sites": [["Na", "4a", 0, 0, 0], ["Fe", "4b", 0.5, 0.5, 0.5], ["N", "8c", 0.25, 0.25, 0.25], ["H", "32f", 0.3191, 0.3191, 0.3191], ["F", "24e", 0.2727, 0, 0]], "relaxed_in": "r²SCAN+U (U = 2.5 eV on Fe)", "starting_structure": "a calculated one from the Materials Project"}, "ground_state": {"method": "r²SCAN+U", "program": "our DFT code", "energy_above_hull_meV_per_atom": 5, "magnetic_order": "antiferromagnetic"}, "notes_on_the_results": {"notes": ["There are imaginary modes at 4 of the 4 wavevectors that were calculated. The lowest calculated mode is 331i cm⁻¹ at Γ. It has 96% of its kinetic energy on H. H moves furthest. So the crystal would distort at 0 K, unless zero-point motion prevents it. Heat can make such a structure stable, which harmonic phonons can't show.", "The sums over the modes don't count as values, since they need every mode to be real. With every imaginary mode, which is 11.1% of all, taken as a real one of the same size, the sums over the zone give a mean frequency of 960 cm⁻¹, a zero-point energy of 178.5 meV per atom, and at 298 K an entropy of 17.4 and a heat capacity of 14.7 J/(K·mol of atoms). The lowest gap in the spectrum runs from 124 to 143 cm⁻¹.", "The forces are those of its calculated antiferromagnetic order at 0 K."]}, "run_times": {"this_property": ["Our DFT code, r²SCAN+U single point (36 atoms, 32 k-points, spin-polarised): 18 s on 4 vCPUs (AMD EPYC).", "Our DFT code, r²SCAN+U single point, 45 runs (spin-polarised): from 9 s (36 atoms, 32 k-points) to 23 s (72 atoms, 16 k-points) on 16 vCPUs (AMD EPYC), summing to 12 min.", "Our DFT code, PBEsol+U single point (36 atoms, 36 k-points, spin-polarised): 13 s on 4 vCPUs (AMD EPYC).", "Our DFT code, PBEsol+U relaxation, 2 runs (36 atoms, spin-polarised): 10 s (36 k-points, 7 steps) and 11 s (108 k-points, 2 steps) on 16 vCPUs (AMD EPYC).", "Our DFT code, PBEsol+U single point with band energies, 2 runs (36 atoms, 108 k-points, spin-polarised): 9 s (bands at 15 k-points) and 15 s (bands at 65 k-points) on 16 vCPUs (AMD EPYC).", "Our DFT code, PBEsol+U DFPT permittivity and Born charges with their ground state (36 atoms, 36 k-points, further k-points of its own for the field's response, spin-polarised): 24 s on 16 vCPUs (AMD EPYC).", "phonopy, phonon spectrum and thermal properties from given force constants (18 atoms): 9 s on 4 vCPUs (AMD EPYC).", "phonopy, phonon density of states from given force constants (18 atoms): 5 s on 4 vCPUs (AMD EPYC).", "phonopy, phonon dispersion from given force constants (18 atoms): 2 s on 4 vCPUs (AMD EPYC).", "Together these used 3.6 vCPU-hours."]}}